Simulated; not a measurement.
{"formula": "Cs2Mg3GeAs4", "space_group": "C222", "property": "orbital make-up of the electronic states", "method": {"name": "r²SCAN+rVV10, with Löwdin's projections of the states", "program": "our DFT code", "known_error": "In our tests on 61 crystals, our DFT code and VASP agreed within 0.05 eV on a centre and 1 point on a share nine times in ten, but another choice of orbitals often changes a share by 10 to 60% of itself, and typically moves a centre by 0.1 eV, or by 0.3 for an early metal's d and 0.7 for a metal's p."}, "notes": ["Our DFT code projects the states on free atoms' orbitals, made orthogonal by Löwdin's method, and our own script averages over energy, so counts and shares are approximate.", "A shell's centre is the mean energy of the middle 80% of its filled states, over all its element's atoms, and its marks are the means around their 10% and 90% points. Its count includes its share of the bonds, so a formally empty shell has one too.", "Energies are from the valence-band top, and states are counted down to −17 eV. A shell may have gaps between its marks, so its centre is a mean and needn't be a level. Weight in a distant band can pull a mark far out, and the centre too.", "The shares of the highest filled and the lowest empty state are means over any states that are degenerate with them. Those within 0.3 eV can differ, since a flatter band nearby can outweigh that state.", "The rest of the states lies in shells that aren't named, such as most elements' outer s, or in no orbital, as between the atoms. Most metals' empty p shells aren't projected on, so their neighbours' counts and shares take in part of that weight.", "The empty d shell of Cs isn't projected on, so the other atoms' shares take in part of that weight.", "These states are calculated without spin–orbit coupling, which would split Cs 5p."], "caution": "The crystal's structure or ground state is in some doubt; see the notes after the results.", "values": {"filled_shells": {"Cs 5p": {"electrons_per_atom": 6.0, "centre_eV": -8.69, "lower_mark_eV": -9.0, "upper_mark_eV": -8.5}, "Ge 4s": {"electrons_per_atom": 1.3, "centre_eV": -8.94, "lower_mark_eV": -11.9, "upper_mark_eV": -6.6}, "Ge 4p": {"electrons_per_atom": 2.6, "centre_eV": null, "lower_mark_eV": null, "upper_mark_eV": -1.9}, "As 4s": {"electrons_per_atom": 1.8, "centre_eV": -9.75, "lower_mark_eV": -11.4, "upper_mark_eV": -5.2}, "As 4p": {"electrons_per_atom": 4.5, "centre_eV": -1.63, "lower_mark_eV": -4.1, "upper_mark_eV": -0.3}}, "shares_within_0.3_eV_of_the_valence_band_top_percent": {"As 4p": 95, "the rest": 4}, "shares_within_0.3_eV_of_the_conduction_band_bottom_percent": {"As 4p": 43, "Ge 4s": 25, "As 4s": 3, "Ge 4p": 1, "the rest": 29}, "shares_of_the_highest_filled_state_percent": {"As 4p": 97, "As 4s": 1, "the rest": 3}, "shares_of_the_lowest_empty_state_percent": {"As 4p": 34, "Ge 4s": 22, "As 4s": 6, "the rest": 38}}, "structure": {"cell": {"a": 6.153, "b": 14.983, "c": 6.146}, "sites": [["Cs", "4k", 0.25, 0.25, 0.2483], ["Mg", "2a", 0, 0, 0], ["Mg", "2b", 0, 0.5, 0], ["Mg", "2c", 0.5, 0, 0.5], ["Ge", "2d", 0, 0, 0.5], ["As", "8l", 0.2334, 0.0987, 0.7332]], "relaxed_in": "r²SCAN+rVV10", "starting_structure": "a calculated one, made by putting other elements into a structure from the Materials Project or the Crystallography Open Database and relaxing it with the learned potential PET-OMat"}, "ground_state": {"method": "r²SCAN+rVV10", "program": "our DFT code", "energy_above_hull_meV_per_atom": 0, "magnetic_order": "none"}, "notes_on_the_results": {"notes": ["Part of Ge 4p lies far down, among the s bands, which pull its lower mark down to −10.2 eV, and can pull its centre too, which comes out at −4.52 eV, so neither is given as a value.", "The highest energy at which Cs 5p holds most of the states is −8.41 eV, and the next band begins 1.40 eV above that.", "The remaining notes are on the crystal's structure and ground state.", "At its size, the gap in r²SCAN+rVV10 is typically 20 to 40% too narrow, by our tests, and can be under half the real one."]}, "run_times": {"this_property": ["Our DFT code, r²SCAN+rVV10 single point with density of states (10 atoms, 100 k-points, 900-point k-mesh for the density of states): 34 s on 16 vCPUs (AMD EPYC)."]}}